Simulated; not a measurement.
{"formula": "WS2", "space_group": "P-6m2", "property": "Seebeck coefficient against doping and temperature", "of": {"carriers": "electrons"}, "method": {"name": "Boltzmann equation at a constant relaxation time, on HSE06's bands with spin–orbit coupling, as our own script fitted them to its levels and r²SCAN's", "program": "The DFT code and BoltzTraP2 26.3.1", "known_error": "In our only tests with gaps over 1 eV in r²SCAN, on three oxides and TiCoSb, whose gaps reach 2.2 eV, it fell short of all 14 measured coefficients, typically by a third. Our checks add no k-points between the lines that a note describes, so a value can occasionally be off by several times what they show, above all where many bands cross near an edge, as in a supercell."}, "notes": ["Each mass is that of one parabolic band with as many electrons and the same conductivity or Seebeck coefficient.", "The values without an axis are for grains of all orientations side by side.", "While one sign of carrier conducts, the coefficient depends on how the relaxation time changes with energy, and not on its length. The second set of values has scattering in proportion to the density of states, which in doped crystals missed measurements by more, nearly always falling short, and sometimes had the wrong sign.", "Doping only moves the Fermi level in the static crystal's bands, which is crude at 10²¹ per cm³. Phonon drag and polarons are left out, and whether the crystal can be so doped or so heated isn't calculated.", "The remaining notes are on the crystal's structure and ground state.", "The gap in r²SCAN+rVV10 is typically 20 to 30% too narrow, by our tests."], "caution": "Some of these results are doubtful; see the notes after them.", "values": {"net_doping_per_cm3": [1e+18, 1e+19, 1e+20, 1e+21], "seebeck_coefficient_microvolt_per_K": {"300 K": [-567, -372, -202, -76], "600 K": [-692, -494, -301, -128], "900 K": [-746, -548, -351, -164]}, "seebeck_coefficient_with_scattering_by_density_of_states_microvolt_per_K": {"300 K": [-467, -272, -108, -54], "600 K": [-597, -400, -215, -87], "900 K": [-670, -472, -280, -116]}, "seebeck_coefficient_by_axis_microvolt_per_K": {"a": {"300 K": [-578, -384, -215, -81], "600 K": [-704, -506, -313, -132], "900 K": [-753, -555, -358, -167]}, "c": {"300 K": [-537, -341, -163, -43], "600 K": [-641, -443, -251, -102], "900 K": [-708, -510, -315, -148]}}, "conductivity_over_relaxation_time_1e18_per_ohm_m_s": {"300 K": [0.048, 0.47, 4.6, 43], "600 K": [0.044, 0.44, 4.3, 41], "900 K": [0.041, 0.41, 4.0, 38]}, "conductivity_over_relaxation_time_by_axis_1e18_per_ohm_m_s": {"a": {"300 K": [0.051, 0.51, 5.1, 56], "600 K": [0.053, 0.53, 5.3, 53], "900 K": [0.051, 0.51, 5.1, 50]}, "c": {"300 K": [0.041, 0.4, 3.6, 16], "600 K": [0.026, 0.26, 2.4, 16], "900 K": [0.02, 0.19, 1.9, 15]}}, "undoped_seebeck_coefficient_microvolt_per_K": {"900 K": -173}, "undoped_seebeck_coefficient_with_scattering_by_density_of_states_microvolt_per_K": {"900 K": 635}, "undoped_seebeck_coefficient_by_axis_microvolt_per_K": {"a": {"900 K": -179}, "c": {"900 K": -145}}, "undoped_conductivity_over_relaxation_time_1e18_per_ohm_m_s": {"900 K": 0.00044}, "undoped_conductivity_over_relaxation_time_by_axis_1e18_per_ohm_m_s": {"a": {"900 K": 0.00055}, "c": {"900 K": 0.00022}}, "undoped_carriers_of_each_sign_per_cm3": {"900 K": 5900000000000000.0}, "fermi_level_above_the_conduction_band_bottom_eV": {"300 K": [-0.09, -0.03, 0.04, 0.17], "600 K": [-0.26, -0.15, -0.02, 0.15], "900 K": [-0.46, -0.28, -0.1, 0.12]}, "conductivity_mass_in_electron_masses": {"300 K": [0.59, 0.59, 0.61, 0.66], "600 K": [0.64, 0.64, 0.65, 0.69], "900 K": [0.69, 0.69, 0.7, 0.74]}, "seebeck_mass_in_electron_masses": {"300 K": [1.8, 1.8, 2.1, 2.6], "600 K": [2.3, 2.3, 2.4, 2.5], "900 K": [2.4, 2.4, 2.4, 2.3]}, "highest_power_factor_over_relaxation_time_1e10_W_per_m_K2_s": {"300 K": 28, "600 K": 68, "900 K": 100}, "doping_at_that_power_factor_per_cm3": {"300 K": 5e+20, "600 K": 7e+20, "900 K": 1e+21}, "seebeck_coefficient_at_that_power_factor_microvolt_per_K": {"300 K": -111, "600 K": -150, "900 K": -164}, "gap_of_these_bands_eV": 1.59}, "structure": {"cell": {"a": 3.169, "c": 19.319}, "sites": [["W", "1a", 0, 0, 0], ["W", "2h", "1/3", "2/3", 0.3233], ["S", "2g", 0, 0, 0.2424], ["S", "2g", 0, 0, 0.4042], ["S", "2h", "1/3", "2/3", 0.0809]], "relaxed_in": "r²SCAN+rVV10", "starting_structure": "a calculated one from the Alexandria database"}, "ground_state": {"method": "r²SCAN+rVV10", "program": "dft", "energy_above_hull_meV_per_atom": 8, "magnetic_order": "none"}, "notes_on_the_results": {"notes": ["The bands are r²SCAN's, corrected by a fit to HSE06's own levels at 41 k-points. Near the edges the fit misses a point that is left out of it by about 4 meV, on average.", "The bands have a gap of 1.59 eV, against a gap of 1.18 eV in r²SCAN with spin–orbit coupling.", "The sums count the calculated bands' states within 1.2 eV of the band edges, with BoltzTraP2's limit on the Fermi function's argument (fd._FD_XMAX) set to 60. For the second set, our script finds the mean squared velocity at each energy in bins of 0.005 meV, on up to eight randomly shifted k-meshes.", "BoltzTraP2 interpolated the bands from 467 k-points that symmetry leaves distinct, and misses further points near the edges by about 1 meV. The crystal's lattice planes lie up to 19.3 Å apart, so each k-point near a band edge was put on a line of 16 across the zone, at right angles to those planes. As a check, the sums were repeated with lines of half as many, and with a Fourier series that is smoother from one line to the next, each time with other random shifts. That changes the given tables of Seebeck coefficients and conductivities by 5% or less, with a coefficient's size taken as at least 86 μV/K and at most 500.", "The undoped values hang on the gap, and the coefficient above all on the assumption that electrons and holes have the same relaxation time. At 900 K the two sets disagree even in its sign, so the bands alone don't settle it. At 900 K they hold only for a perfect crystal, since a real one's defects can outnumber so few carriers. At 300 and 600 K so few carriers cross the gap that they aren't given.", "The highest power factor is sought among the dopings of 10¹⁷ to 10²¹ per cm³ that give the coefficient the carriers' own sign, and leave the Fermi level within 0.5 eV of the gap. At 900 K it is still rising at one of those limits.", "The remaining notes are on the crystal's structure and ground state.", "The crystal lies 8 meV per atom above another structure of this formula, a measured one (COD 9012191) in space group P6_3/mmc."]}, "run_times": {"this_property": ["r²SCAN single point, 2 runs (9 atoms): 6 s (98 k-points) and 12 s (288 k-points) on 4 vCPUs (AMD EPYC).", "r²SCAN single point with band energies, 3 runs (9 atoms, 98 k-points): from 6 s (bands at 8 k-points) to 14 s (bands at 67 k-points) on 4 vCPUs (AMD EPYC), summing to 29 s.", "r²SCAN+SOC single point with band energies, 3 runs (9 atoms, 98 k-points): from 9 s (bands at 28 k-points) to 22 s (bands at 98 k-points) on 16 vCPUs (AMD EPYC), summing to 43 s.", "r²SCAN+SOC single point with band energies, 2 runs (9 atoms, 98 k-points): 19 s (bands at 7 k-points) and 21 s (bands at 11 k-points) on 4 vCPUs (AMD EPYC).", "Gaussian-process model of a hybrid's correction to the bands, 3 runs: 1 to 2 s each on 4 vCPUs (Intel Xeon), summing to 4 s.", "HSE06+SOC single point with band energies, 2 runs (9 atoms, 36 k-points, light settings): 2.1 min (bands at 19 k-points) and 2.2 min (bands at 15 k-points) on 16 vCPUs (AMD EPYC).", "r²SCAN+SOC single point with band energies, 3 runs (9 atoms, 98 k-points): from 35 s to 48 s (both of those: bands at 111 k-points) on 16 vCPUs (Intel Xeon), summing to 2.2 min.", "BoltzTraP2, band interpolation and Boltzmann transport, 3 runs (9 atoms, 18 bands): from 33 s (263 irreducible k-points) to 70 s (467 irreducible k-points) on 4 vCPUs (AMD EPYC), summing to 2.6 min.", "Together these used 2.2 vCPU-hours."]}}